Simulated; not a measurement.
{"formula": "Bi7Ta3O18", "space_group": "P1", "property": "Seebeck coefficient against doping and temperature", "of": {"carriers": "holes"}, "method": {"name": "Boltzmann equation at a constant relaxation time, on HSE06's bands without spin–orbit coupling, as our own script fitted them to its levels and r²SCAN's", "program": "The DFT code and BoltzTraP2 26.3.1", "known_error": "In our only tests with gaps over 1 eV in r²SCAN, on three oxides and TiCoSb, whose gaps reach 2.2 eV, it fell short of all 14 measured coefficients, typically by a third. Those tests were with spin–orbit coupling."}, "notes": ["BoltzTraP2 interpolated the bands from 191 k-points that symmetry leaves distinct, and misses further points near the edges by about 6 meV.", "Each mass is that of one parabolic band with as many holes and the same conductivity or Seebeck coefficient.", "While one sign of carrier conducts, the coefficient depends on how the relaxation time changes with energy, and not on its length. The second set of values has scattering in proportion to the density of states, which in doped crystals missed measurements by more, nearly always falling short, and sometimes had the wrong sign.", "The highest power factor is sought among the dopings of 10¹⁷ to 10²¹ per cm³ that give the coefficient the carriers' own sign, and leave the Fermi level within 0.5 eV of the gap.", "Doping only moves the Fermi level in the static crystal's bands, which is crude at 10²¹ per cm³. Phonon drag and polarons are left out, and whether the crystal can be so doped or so heated isn't calculated.", "The remaining notes are on the crystal's structure and ground state.", "With spin–orbit coupling a gap in r²SCAN is usually too narrow, so it needn't be nearer the real one than the gap without."], "caution": "Some of these results are doubtful; see the notes after them.", "values": {"net_doping_per_cm3": [1e+18, 1e+19, 1e+20, 1e+21], "seebeck_coefficient_microvolt_per_K": {"300 K": [652, 454, 254, 38], "600 K": [683, 485, 285, 73], "900 K": [705, 507, 307, 102]}, "seebeck_coefficient_with_scattering_by_density_of_states_microvolt_per_K": {"300 K": [673, 474, 276, 46], "600 K": [692, 493, 292, 63], "900 K": [701, 503, 302, 84]}, "seebeck_coefficient_by_axis_microvolt_per_K": {"best conducting": {"300 K": [658, 459, 258, 37], "600 K": [682, 484, 283, 64], "900 K": [699, 500, 300, 89]}, "second": {"300 K": [591, 392, 192, 79], "600 K": [675, 477, 286, 196], "900 K": [795, 598, 404, 221]}, "third": {"300 K": [613, 415, 218, 69], "600 K": [732, 533, 335, 116], "900 K": [736, 538, 339, 158]}}, "conductivity_over_relaxation_time_1e18_per_ohm_m_s": {"300 K": [0.0051, 0.051, 0.51, 4.1], "600 K": [0.0043, 0.042, 0.42, 3.3], "900 K": [0.0033, 0.033, 0.33, 2.5]}, "conductivity_over_relaxation_time_by_axis_1e18_per_ohm_m_s": {"best conducting": {"300 K": [0.014, 0.14, 1.4, 12], "600 K": [0.012, 0.12, 1.2, 9.0], "900 K": [0.0091, 0.091, 0.89, 6.7]}, "second": {"300 K": [0.00096, 0.0095, 0.085, 0.31], "600 K": [0.00056, 0.0056, 0.053, 0.51], "900 K": [0.00053, 0.0053, 0.054, 0.6]}, "third": {"300 K": [0.00044, 0.0044, 0.04, 0.23], "600 K": [0.00038, 0.0037, 0.037, 0.29], "900 K": [0.00036, 0.0036, 0.035, 0.29]}}, "fermi_level_below_the_valence_band_top_eV": {"300 K": [-0.15, -0.09, -0.02, 0.09], "600 K": [-0.33, -0.21, -0.09, 0.08], "900 K": [-0.53, -0.35, -0.17, 0.05]}, "conductivity_mass_in_electron_masses": {"300 K": [5.5, 5.5, 5.6, 6.9], "600 K": [6.6, 6.6, 6.8, 8.6], "900 K": [8.5, 8.5, 8.7, 11]}, "seebeck_mass_in_electron_masses": {"300 K": [3.4, 3.4, 3.2, 1.3], "600 K": [2.2, 2.2, 2.1, 1.3], "900 K": [1.7, 1.7, 1.7, 1.2]}, "highest_power_factor_over_relaxation_time_1e10_W_per_m_K2_s": {"300 K": 3.7, "600 K": 4.2, "900 K": 4.1}, "doping_at_that_power_factor_per_cm3": {"300 K": 2e+20, "600 K": 3e+20, "900 K": 4e+20}, "seebeck_coefficient_at_that_power_factor_microvolt_per_K": {"300 K": 188, "600 K": 196, "900 K": 195}, "gap_of_these_bands_eV": 3.66}, "structure": {"cell": {"a": 6.655, "b": 7.613, "c": 16.687, "alpha": 103.15, "beta": 94.23, "gamma": 90.06}, "sites": [["Bi", "1a", 0, 0, 0], ["Bi", "1a", 0.0025, 0.4811, 0.9764], ["Bi", "1a", 0.132, 0.0336, 0.5845], ["Bi", "1a", 0.1297, 0.5413, 0.6197], ["Bi", "1a", 0.2998, 0.9045, 0.7992], ["Bi", "1a", 0.3573, 0.3889, 0.7959], ["Bi", "1a", 0.4681, 0.7556, 0.016], ["Bi", "1a", 0.4751, 0.2534, 0.0173], ["Bi", "1a", 0.6162, 0.8046, 0.616], ["Bi", "1a", 0.6292, 0.2927, 0.5884], ["Bi", "1a", 0.669, 0.0984, 0.2009], ["Bi", "1a", 0.7206, 0.5939, 0.1897], ["Bi", "1a", 0.9013, 0.7033, 0.4116], ["Bi", "1a", 0.9587, 0.2159, 0.4048], ["Ta", "1a", 0.1915, 0.8427, 0.188], ["Ta", "1a", 0.1952, 0.341, 0.1902], ["Ta", "1a", 0.418, 0.4611, 0.4167], ["Ta", "1a", 0.4237, 0.9566, 0.4119], ["Ta", "1a", 0.828, 0.6462, 0.7936], ["Ta", "1a", 0.8334, 0.1417, 0.7908], ["O", "1a", 0.1228, 0.579, 0.7598], ["O", "1a", 0.1276, 0.1781, 0.7781], ["O", "1a", 0.1179, 0.505, 0.434], ["O", "1a", 0.1239, 0.9272, 0.4443], ["O", "1a", 0.1348, 0.5978, 0.2007], ["O", "1a", 0.1625, 0.3143, 0.0606], ["O", "1a", 0.1655, 0.739, 0.0616], ["O", "1a", 0.2421, 0.0777, 0.1605], ["O", "1a", 0.2882, 0.8222, 0.6656], ["O", "1a", 0.303, 0.9275, 0.2993], ["O", "1a", 0.3086, 0.9812, 0.9652], ["O", "1a", 0.3179, 0.3677, 0.2978], ["O", "1a", 0.316, 0.4717, 0.9347], ["O", "1a", 0.333, 0.3243, 0.6473], ["O", "1a", 0.3575, 0.2192, 0.4375], ["O", "1a", 0.4568, 0.9779, 0.5372], ["O", "1a", 0.4601, 0.563, 0.5369], ["O", "1a", 0.4711, 0.6983, 0.3952], ["O", "1a", 0.4912, 0.3664, 0.156], ["O", "1a", 0.4913, 0.7872, 0.1577], ["O", "1a", 0.5472, 0.1005, 0.8026], ["O", "1a", 0.553, 0.7032, 0.8035], ["O", "1a", 0.6449, 0.0378, 0.0725], ["O", "1a", 0.6947, 0.0068, 0.4012], ["O", "1a", 0.6992, 0.4034, 0.4058], ["O", "1a", 0.7378, 0.5294, 0.0644], ["O", "1a", 0.7766, 0.5397, 0.6687], ["O", "1a", 0.7744, 0.1382, 0.6723], ["O", "1a", 0.798, 0.41, 0.8208], ["O", "1a", 0.8812, 0.7813, 0.5385], ["O", "1a", 0.8872, 0.8817, 0.764], ["O", "1a", 0.9038, 0.1604, 0.912], ["O", "1a", 0.9113, 0.8939, 0.197], ["O", "1a", 0.9153, 0.2987, 0.2016], ["O", "1a", 0.9311, 0.7474, 0.9066], ["O", "1a", 0.9693, 0.2572, 0.533]], "relaxed_in": "r²SCAN", "starting_structure": "a measured one from the Crystallography Open Database"}, "ground_state": {"method": "r²SCAN", "program": "dft", "energy_above_hull_meV_per_atom": 3, "magnetic_order": "none"}, "notes_on_the_results": {"notes": ["The holes are so heavy that they may hop rather than move in bands, which the calculation assumes.", "The bands are r²SCAN's, corrected by a fit to HSE06's own levels at 47 k-points. Near the edges the fit misses a point that is left out of it by about 16 meV, on average.", "The bands have a gap of 3.66 eV, against a gap of 3.00 eV in r²SCAN.", "Within 0.3 eV of their top, the valence bands have maxima at the zone-boundary point k = (0, 0.5, −0.5) (one valley) and at the zone-boundary point k = (0, 0.5, 0) (one valley, 0.19 eV lower). Here k is in the reciprocal axes of the conventional cell. Near the conduction band's bottom the fit misses one of HSE06's own levels by 64 meV. Valleys with a barrier of under 15 meV between them count as one.", "These bands leave out spin–orbit coupling, which in so large a cell could need more than the 108 GiB of memory that we gave a run. It would change the coefficient wherever it splits or moves a band's edge. In the DFT code's r²SCAN, the bands have a gap of 2.67 eV with it, and a gap of 3.00 eV without.", "The values without an axis are for grains of all orientations side by side. In so low a symmetry the axes are the conductivity's principal ones, which are found anew at each doping and temperature. It can conduct under 5% as well along the second and along the third as it does at best, so the coefficient there is of little use.", "The remaining notes are on the crystal's structure and ground state.", "The ground state's band edges weren't searched for again with spin–orbit coupling, so its gap with that may be too wide.", "Without spin–orbit coupling, a wide gap in r²SCAN of an oxide of Bi is typically within about 10% of the measured edge of absorption."]}, "run_times": {"this_property": ["r²SCAN single point with band energies, 8 runs (56 atoms, 12 k-points): from 24 s (bands at 26 k-points) to 2.3 min (bands at 43 k-points) on 16 vCPUs, summing to 8.9 min.", "Gaussian-process model of a hybrid's correction to the bands, 4 runs: 1 to 3 s each on 4 vCPUs (AMD EPYC), summing to 8 s.", "HSE06 single point with band energies, 7 runs (56 atoms, 9 k-points, bands at 6 k-points, light settings): 74 s to 2.4 min each on 32 vCPUs (Intel Xeon), summing to 11 min.", "BoltzTraP2, band interpolation and Boltzmann transport (56 atoms, 27 bands, 191 irreducible k-points): 5 s on 4 vCPUs (AMD EPYC).", "BoltzTraP2, band interpolation and search for valleys (56 atoms, 27 bands, 191 irreducible k-points): 2 s on 4 vCPUs (AMD EPYC).", "Together these used 8.2 vCPU-hours."]}}